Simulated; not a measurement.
{"step": "SiH2Cl2* → SiHCl2* + H*", "covered_by": "I*, 10 in the cell, or 6.5 a nm²", "face": "TaSi₂(10-12)", "about": "Part of a network of reactions for the thermal atomic layer deposition of TaSi2 on itself. The slab was cut from the crystal at rev-vdW-DF2's lattice (a = 4.800, c = 6.586 Å), and is 7.6 Å thick, with its lowest 52% of atoms held and Si outermost. In rev-vdW-DF2 it had the lowest surface energy of 24 endings of 6 low-index faces that aren't polar, each in its smallest cell, at chemical potentials midway between those of the film's equilibria with its two neighbouring solids. In rev-vdW-DF2's tests of this slab with Cl, CO and an adatom, a finer k-mesh than the energies' moved an energy of adsorption by up to 0.009 eV (0.6%), a wider cell (where the site was the same) by 0.01 eV (0.7%), and more held layers by 0.06 eV (3.8%), where the percentages are of those energies' mean size.", "method": "Plane-wave PAW DFT in our DFT code. rev-vdW-DF2 made the structures and vibrations, from starts that learned potentials proposed, and r²SCAN+rVV10, optB88-vdW and RPBE are single points on those structures. optB88-vdW is close kin to rev-vdW-DF2, so their agreement shows little. RPBE has no dispersion, so it binds large fragments too weakly, to the slab and to each other. A star marks what is adsorbed. Energies are electronic, with no zero-point energy unless they say so. PET-MAD ran with D3 dispersion. The slab is Ta27Si60, with its lowest 45 atoms held, in a cell of 1.53 nm² by 25 Å, with a dipole correction. Its k-mesh is 2×2 shifted for structures and 3×3 shifted for energies, which are extrapolated from a Gaussian smearing of 0.2 eV. Each energy had a search for lower electronic states. rev-vdW-DF2's also tested for a magnet, and the other methods have spin only where it found one. In a bond or a structure the slab's atoms are marked (s) and the layer's (l), and z is from the slab's highest atom under the layer alone. Atoms count as bonded within 1.22 times the sum of their covalent radii plus 0.1 Å, and hollows of different stacking aren't told apart. Wavenumbers are with the slab held still, so by the reduced mass the stretch of a bond to one of its atoms is too low, by up to about half where that atom is much the lighter. The layer is held still too, so the stretch of a heavy atom's bond to one of its light atoms can be several times too low. The layer's copies are spectators, and whatever the equation names is added to them. Every structure has that same count, which stay whole on the slab but are arranged anew, and its energy is taken against the layer alone, as its own search arranged it, which needn't be the lowest way. What is added can squeeze the spectators into the rest of a small cell, which can cost more than on a wide face at this coverage. Only a metal atom that is added, bare or in a complex, may bond to spectators, and not if one of its ligands is their like. Any other bond to one counts as another species, and so as another step. Whether such a layer would form, or last at a process's temperature, isn't tested here. Each reactant and product is at its lowest found, in a cell of its own with the whole layer. But SiH2Cl2* was sought by landing the free molecule, so a lower form may lie behind a barrier. A path may pass through such a form, and the values still count from the given one.", "the_layer_alone_in_rev-vdW-DF2": {"copies_by_their_bonds": {"I to 1 Si and 1 Ta": 5, "I to 1 Si": 4, "I to 1 Ta": 1}, "it_rebuilds_the_face": "It moves atoms of the slab by up to about 0.8 Å."}, "search": "The learned potential PET-MAD began 18 scans and 40 guesses with the bonds half made, tried tops in 112 further arrangements of the spectators, and refined the lowest. DFT tried 2 of its lowest paths, and a lower one may exist. Moves between sites, of the spectators too, are taken to be faster than the step.", "known_errors": ["Against 15 barriers of small molecules on Ru, Rh, Ir and NiAl, derived from measurements (three are those of functionals that match molecular beams, one of them RPBE), the mean absolute error was 0.41 eV (46% of the mean size) in rev-vdW-DF2, 0.50 (55%) in r²SCAN+rVV10, 0.35 (39%) in optB88-vdW and 0.16 (18%) in RPBE. On average rev-vdW-DF2 put the 7 from the gas 0.56 eV (77%) too low, the 5 splittings on the surface 0.29 eV (31%) too low and the 3 recombinations 0.28 eV (22%) too high. In rev-vdW-DF2, 29 differences between them of over 0.2 eV (0.87 on average) were 58% off, and 86% had the right sign. So rev-vdW-DF2 missed our pass mark (0.2 eV and 25%, with differences under 50% off and 85% right in sign). RPBE met it. Trends between faces are barely tested. No measured case had a halogen, a precursor or a large ligand, or was on Mo or a silicide.", "That check is of clean faces. Among spectators only two values were checked, water's binding among O on Ru and CO's barrier to burning among O on Rh (with 0.44 of a layer, against the measured 0.5), and the mean absolute error was 0.18 eV (20% of the mean size) in rev-vdW-DF2, 0.33 (37%) in r²SCAN+rVV10, 0.18 (21%) in optB88-vdW and 0.27 (30%) in RPBE. These are too few for a pass.", "A lower arrangement may exist. A fragment that is no step's reactant has seldom had such a start.", "Of 161 random states and tops on covered faces, a search twice as long from another seed found one lower by over 0.1 eV for 29 (18%), by 1.12 eV at most, and only a higher one for 25. It found one for 1 of the 2 that had none.", "In 14 random cases with no spin in the narrower cells, VASP's r²SCAN+rVV10 gave the saddles' heights over their two ends within 0.008 eV of this program's on average (1.0% of their mean size), and 0.04 eV at worst."], "outcome": "The top is a saddle that was converged on DFT's forces, with a negative curvature along its mode. DFT relaxations from its two sides gave the structures before and after it. Those could stop at 0.05 eV/Å, so either may be a shelf and no true minimum.", "top_above_the_reactants_eV": {"covered": {"r²SCAN+rVV10": 2.98, "optB88-vdW": 2.83, "RPBE": 3.84}, "clean": {"rev-vdW-DF2": 0.04, "r²SCAN+rVV10": 0.06, "optB88-vdW": 0.05, "RPBE": 0.06}}, "top_above_the_free_molecule_eV": {"covered": {"r²SCAN+rVV10": 2.57, "optB88-vdW": 2.42, "RPBE": 3.95, "signs": "agree"}, "clean": {"rev-vdW-DF2": -0.84, "r²SCAN+rVV10": -0.85, "optB88-vdW": -0.68, "RPBE": 0.08}}, "top_above_the_products_eV": {"covered": {"r²SCAN+rVV10": 2.23, "optB88-vdW": 1.94, "RPBE": 2.22}, "clean": {"rev-vdW-DF2": 0.39, "r²SCAN+rVV10": 0.52, "optB88-vdW": 0.48, "RPBE": 0.39}}, "reaction_energy_eV": {"covered": {"rev-vdW-DF2": 0.74, "r²SCAN+rVV10": 0.75, "optB88-vdW": 0.89, "RPBE": 1.62, "range": "0.88 eV, 88% of their mean size (0.15 eV without RPBE)", "signs": "agree"}, "clean": {"rev-vdW-DF2": -0.35, "r²SCAN+rVV10": -0.46, "optB88-vdW": -0.43, "RPBE": -0.33}}, "rise_of_the_top_from_the_clean_face_eV": {"r²SCAN+rVV10": 3.42, "optB88-vdW": 3.09, "RPBE": 3.86, "signs": "agree"}, "rates": {"about": "By transition-state theory, at kT/h over the highest in free energy of the top and the two sides, with no tunnelling, diffusion or count of equivalent paths. Where two fragments meet, a constant is per site, and is to be multiplied by both coverages. The adsorbate's atoms vibrate harmonically on a rigid slab, with imaginary modes and those under 50 cm⁻¹ raised to that, which understates the entropy of what is loosely bound. They leave out the layer's own vibrations and the entropy of its arrangements.", "°C": [200, 300, 400], "forward": {"rev-vdW-DF2_zero_point_change_to_the_top_eV": -0.12, "rev-vdW-DF2_prefactor_over_the_top_at_300_°C_per_s": "2.8e+11", "log10_rate_constant_per_s": {"rev-vdW-DF2": [-15.9, -11.0, -7.7], "r²SCAN+rVV10": [-19.1, -13.7, -9.9], "optB88-vdW": [-17.5, -12.4, -8.8], "RPBE": [-28.2, -21.3, -16.4], "range": [12.3, 10.3, 8.7], "range_without_RPBE": [3.2, 2.7, 2.2]}}, "backward": {"rev-vdW-DF2_zero_point_change_to_the_top_eV": -0.08, "rev-vdW-DF2_prefactor_over_the_top_at_300_°C_per_s": "7.7e+12", "log10_rate_constant_per_s": {"rev-vdW-DF2": [-6.9, -3.4, -0.9], "r²SCAN+rVV10": [-10.1, -6.0, -3.1], "optB88-vdW": [-7.0, -3.5, -1.0], "RPBE": [-9.9, -5.9, -3.0], "range": [3.2, 2.6, 2.2], "range_without_RPBE": [3.2, 2.6, 2.2]}}, "from_the_gas": {"about": "Of an ideal gas that is trapped at every collision, and then either leaves or takes this step, on 15 sites a nm². It assumes a free way to where the path begins, which may be a ready hole in the layer, so the real chance may be orders of magnitude lower.", "collisions_per_site_and_s_at_10_Pa": [8000.0, 7300.0, 6700.0], "log10_chance_per_collision_if_the_way_in_is_free": {"rev-vdW-DF2": [-28.3, -24.0, -20.9], "r²SCAN+rVV10": [-30.9, -26.1, -22.7], "optB88-vdW": [-29.3, -24.8, -21.6], "RPBE": [-45.6, -38.2, -33.0], "range": [17.3, 14.2, 12.1], "range_without_RPBE": [2.6, 2.1, 1.8]}}}, "in_rev-vdW-DF2": {"apart": {"SiH2Cl2*": "it lies clear of the slab", "SiHCl2*": "Si to 1 Si", "H*": "H to 2 Ta"}, "along_the_path": {"before": {"eV_against_the_top_on_the_structures_mesh": -1.01, "parting_Si2–H3_Å": 1.48, "bonded": "it lies clear of the slab"}, "top": {"eV_against_the_top_on_the_structures_mesh": 0.0, "parting_Si2–H3_Å": 1.79, "bonded": "Cl to 1 Ta; Si to 1 Si; H to 1 Si"}, "after": {"eV_against_the_top_on_the_structures_mesh": -1.04, "parting_Si2–H3_Å": 2.92, "bonded": "Cl to 1 Ta; Si to 1 Si; H to 1 Si and 1 Ta"}}, "at_the_top": {"bonds_to_the_slab_Å": {"Cl1–Ta(s)": [2.89], "Si2–Si(s)": [2.4], "H3–Si(s)": [1.76]}, "own_bonds_Å": {"Cl1–Si2": 2.13, "Si2–H3": 1.79, "Si2–H4": 1.48, "Si2–Cl5": 2.08}, "bader_charge_e": -0.38, "bader_charges_e": {"Cl1": -0.74, "Si2": 2.17, "H3": -0.48, "H4": -0.59, "Cl5": -0.73}, "work_function_eV": {"the_layer_alone": 4.92, "with_it": 4.96}, "wavenumbers_cm-1": "638i 71 82 94 105 144 180 216 424 493 543 602 744 1184 2178", "to_the_nearest_spectators_Å": ["H4–I(l) 2.66", "H4–I(l) 2.87", "Cl1–I(l) 3.57"]}}, "notes": ["SiH2Cl2* is bound differently on the clean face (Si to 1 Si and 2 Ta; H to 1 Ta (×2)), so the two faces' values are of unlike states.", "In RPBE the reactant lies above the free molecule at this structure, so barriers and rates from that state mean little there."], "doubts": ["Some of these results are doubtful; see the notes after them."], "notes_on_the_results": {"doubts": ["SiH2Cl2*, with the layer, moves an atom of the slab by about 0.88 Å, so it doesn't simply lie on the face as that was cut.", "In rev-vdW-DF2 4 of 6 starts of SiH2Cl2* didn't stay as they were. The lowest of those bonded to a spectator, or changed or pushed off one, 0.04 eV below the given state, which may be short-lived.", "On PET-MAD 22 of 112 starts of SiH2Cl2* broke up, so it may split where it reaches the slab, as most of those starts put it in a ready hole in the layer. Its state is only the lowest that stayed whole.", "In rev-vdW-DF2 2 of 4 starts of SiH2Cl2* on the clean face didn't stay as they were. The lowest of those became SiHCl2* + H*, 0.06 eV above the given state, which may be short-lived.", "SiHCl2*, with the layer, moves an atom of the slab by about 1.34 Å, so it doesn't simply lie on the face as that was cut.", "In rev-vdW-DF2 1 of 5 starts of SiHCl2* didn't stay as they were. The lowest of those bonded to a spectator, or changed or pushed off one, 0.49 eV above the given state.", "In rev-vdW-DF2 1 of 5 starts of SiHCl2* on the clean face didn't stay as they were. The lowest of those became SiCl* + Cl* + H*, 0.55 eV below the given state, which may be short-lived.", "H*, with the layer, moves an atom of the slab by about 0.83 Å, so it doesn't simply lie on the face as that was cut."]}, "run_times": ["a search for a fragment's layers with the learned potential PET-MAD (103 atoms): 1,424 s on 16 vCPUs (AMD EPYC).", "anneals by molecular dynamics, and relaxations with a learned potential, and not DFT (97 atoms): 120 s on one shared H100.", "relaxations with a learned potential, and not DFT (97 atoms): 1 s on one shared H100.", "rev-vdW-DF2 relaxation of a slab in our DFT code, 5 runs (97 atoms): 125 to 403 s each on 16 vCPUs (AMD EPYC, Intel Xeon).", "rev-vdW-DF2 single point on a slab in our DFT code, with a search for lower electronic states, 4 runs (97 to 102 atoms): 39 to 947 s each on 16 vCPUs (AMD EPYC, Intel Xeon).", "a search for a fragment's poses with the learned potential PET-MAD (92 atoms): 640 s on 16 vCPUs (AMD EPYC).", "a search for a step's saddles with the learned potential PET-MAD, 2 runs (92 to 102 atoms): 696 to 1,687 s each on 16 vCPUs (AMD EPYC).", "a search for a fragment's poses among spectators with the learned potential PET-MAD (102 atoms): 834 s on 16 vCPUs (AMD EPYC).", "rev-vdW-DF2 search for a saddle and its ends in our DFT code, with the learned potential PET-MAD choosing the steps (102 atoms): 1,915 s on 16 vCPUs (Intel Xeon).", "r²SCAN+rVV10 single point on a slab in our DFT code, with a search for lower electronic states, 2 runs (97 to 102 atoms): 289 to 619 s each on 16 vCPUs (AMD EPYC, Intel Xeon).", "optB88-vdW single point on a slab in our DFT code, with a search for lower electronic states, 2 runs (97 to 102 atoms): 91 to 102 s each on 16 vCPUs (AMD EPYC).", "RPBE single point on a slab in our DFT code, with a search for lower electronic states, 2 runs (97 to 102 atoms): 90 to 97 s each on 16 vCPUs (AMD EPYC).", "rev-vdW-DF2 force constants of an adsorbate by finite differences in our DFT code (102 atoms): 684 s on 16 vCPUs (AMD EPYC)."]}